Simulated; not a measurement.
{"formula": "Mg2ZnMoO6", "space_group": "R3", "property": "band gap under pressure", "method": {"name": "r²SCAN, from cells of slightly less and more volume with the shape and atoms relaxed, at 0 K", "program": "dft", "known_error": "In our tests of r²SCAN on nine mostly stiff crystals without moments, the gap's dE/d ln V was on average 1.0 eV from the measured one and its dE/dP 7 meV per GPa, though a soft crystal's error per GPa can be many times that."}, "notes": ["The remaining notes are on the crystal's structure and ground state.", "The gap in r²SCAN is typically 20 to 30% too narrow, by our tests."], "caution": "Some of these results are doubtful; see the notes after them.", "values": {"gap_slope_with_pressure_meV_per_GPa": null, "gap_slope_with_log_volume_eV": null, "least_direct_gap_slope_with_log_volume_eV": null, "hydrostatic_bulk_modulus_GPa": 78.1}, "structure": {"cell": {"a": 5.165, "c": 14.15}, "sites": [["Mg", "3a", 0, 0, 0], ["Mg", "3a", 0, 0, 0.4951], ["Zn", "3a", 0, 0, 0.7503], ["Mo", "3a", 0, 0, 0.2918], ["O", "9b", 0.021, 0.3426, 0.9049], ["O", "9b", 0.0477, 0.6746, 0.0602]], "relaxed_in": "r²SCAN", "starting_structure": "a calculated one from the Alexandria database"}, "ground_state": {"method": "r²SCAN", "program": "dft", "energy_above_hull_meV_per_atom": 47, "band_gap_eV": 2.62, "magnetic_order": "none"}, "notes_on_the_results": {"notes": ["With 2% less and more volume (steps of 0.02 in ln V), and the shape and atoms relaxed, the pressure changes by +1.50 and −1.62 GPa, which is a bulk modulus of 78.1 GPa. Each 1% of volume changes a by 0.21% and c by 0.58%.", "The r²SCAN gap changes by −25 meV when squeezed and by +8 meV when stretched. Those make no single slope. The squeezed side alone gives a dE/d ln V of 1.23 eV and the stretched side 0.42, and neither counts as a result.", "The least direct gap changes by −16 meV when squeezed and by +7 meV when stretched. Those make no single slope. The squeezed side alone gives a dE/d ln V of 0.79 eV and the stretched side 0.35, and neither counts as a result."]}, "run_times": {"this_property": ["r²SCAN relaxation in a fixed cell, 5 runs (10 atoms, 7×7×7 k-mesh): from 7 s (1 step) to 18 s (7 steps) on 16 vCPUs (AMD EPYC), summing to 63 s.", "r²SCAN single point with band energies, 3 runs (10 atoms, 98 k-points): from 11 s (bands at 44 k-points) to 13 s (bands at 54 k-points) on 4 vCPUs (AMD EPYC), summing to 37 s.", "Together these used 19 vCPU-minutes."]}}